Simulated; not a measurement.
{"formula": "TiRh4", "space_group": "I4/m", "property": "relaxed structure and formation energy", "method": {"name": "r²SCAN", "program": "dft", "known_error": "On alloys and other crystals with few anions or none in our tests, it missed measured formation enthalpies by 0.05 eV per atom and volumes by 1.5% on average. Its competing phases and elements may have used any of our builds. Put on one zero, their energies agreed within 0.13 meV per atom in nine of ten, but about one magnetic run in fifty ended in another state."}, "notes": ["A learned potential took the relaxation's first steps, and DFT finished it. No distortion of lower symmetry was looked for, except any that an order of spins or orbitals brings, so the crystal may be unstable against one.", "The hull is built from a list of measured and predicted phases of these elements, in the same method. Most of those were relaxed by a learned potential and then loosely by DFT, which in a few left the potential's cell as it was.", "In our tests the cohesive energies of 22 transition metals missed by 0.4 eV per atom on average, and a compound carries its elements' errors in proportion.", "The states at the Fermi level are averaged over about 0.1 eV.", "The formation energy is relative to ω-Ti (lower in r²SCAN than its usual form) and fcc Rh.", "Our list of phases has no other structure of this formula, so none was compared."], "structure": {"cell": {"a": 6.005, "c": 3.877}, "sites": [["Ti", "2a", 0, 0, 0], ["Rh", "8h", 0.1967, 0.3966, 0]], "relaxed_in": "r²SCAN", "before_relaxation": {"source": "a calculated one from the Alexandria database", "space_group": "I4/m", "cell": {"a": 6.073, "c": 3.894}, "sites": [["Ti", "2a", 0, 0, 0], ["Rh", "8h", 0.1981, 0.3972, 0]]}}, "values": {"formation_energy_eV_per_atom": -0.47, "energy_above_hull_meV_per_atom": 74, "cohesive_energy_eV_per_atom": 5.76, "band_gap_eV": 0.0, "states_at_fermi_level_per_eV_per_atom": 0.66, "unenhanced_sommerfeld_coefficient_mJ_per_K2_per_mol_of_atoms": 1.56, "density_g_per_cm3": 10.92, "volume_Å3_per_atom": 13.98, "magnetic_order": "none", "dimensions_of_bonding": 3, "is_polar": false, "nearest_neighbours_Å": {"Ti–Rh": 2.66}, "neighbours": {"Ti": "12 Rh (4 at 2.66 and 8 at 2.73 Å) [cuboctahedron]", "Rh": "3 Ti (1 at 2.66 and 2 at 2.73 Å) and 9 Rh at 2.67 to 2.72 Å [cuboctahedron]"}, "shortest_distances_of_other_pairs_Å": {"Ti–Ti": 3.88}, "lowest_mixture_of_other_formulas": [{"formula": "TiRh3", "space_group": "Pm-3m", "share_of_atoms": 0.6, "formation_energy_eV_per_atom": -0.671, "structure_is_from": "the Materials Project"}, {"formula": "TiRh7", "space_group": "Fm-3m", "share_of_atoms": 0.4, "formation_energy_eV_per_atom": -0.354, "structure_is_from": "Alexandria"}], "energy_above_that_mixture_meV_per_atom": 74}, "notes_on_the_results": {"notes": ["No lower state came from starting with parallel spins."]}, "run_times": {"relaxation_and_ground_state": ["The learned potential PET-MAD, first guess at the structure, which DFT may not use (5 atoms): 10 s on 4 vCPUs (Intel Xeon).", "r²SCAN single point, 4 runs (5 atoms): from 4 s (160 k-points, spin-polarised) to 18 s (500 k-points, spin-polarised, light settings) on 4 vCPUs (Intel Xeon), summing to 42 s.", "r²SCAN single point (5 atoms, 1,215 k-points): 7 s on 16 vCPUs (AMD EPYC).", "r²SCAN relaxation (5 atoms, 640 k-points, 6 steps): 11 s on 4 vCPUs (Intel Xeon 6975P-C).", "r²SCAN single point with band energies (5 atoms, 640 k-points, bands at 411 k-points): 17 s on 4 vCPUs (Intel Xeon Platinum 8375C).", "Together these used 7.2 vCPU-minutes."]}}